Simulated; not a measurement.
{"formula": "K4Sn3Se8", "space_group": "Ccce", "property": "spin–orbit splittings at the band edges", "method": {"name": "r²SCAN with spin–orbit coupling", "program": "dft", "known_error": "In our tests on 11 semiconductors with no atom heavier than tellurium, r²SCAN's split-off energies were typically 5% under the measured ones (in Carrier and Wei, arXiv:cond-mat/0403409), while its gaps are usually too narrow, and its spin splittings have had only one test against measurement (Sakano et al., arXiv:1205.3005)."}, "notes": ["The bands, and so the gap, were made self-consistent with spin–orbit coupling, with no atom moved.", "The crystal has an inversion, which with time reversal keeps every level twofold, so no band's spins are split.", "Coordinates of k are in the reciprocal axes of the conventional cell.", "The remaining notes are on the crystal's structure and ground state.", "The gap in r²SCAN+rVV10 is typically 20 to 30% too narrow, by our tests."], "values": {"r²SCAN_gap_without_the_coupling_eV": 1.9, "r²SCAN_gap_with_the_coupling_eV": 1.84, "valence_top_at": "zone-boundary point k = (0, 1, 0)", "conduction_bottom_at": "Γ", "valence_spin_splitting_meV": 0, "valence_spin_splitting_coefficient_α_eV_Å": 0, "conduction_spin_splitting_meV": 0, "conduction_spin_splitting_coefficient_α_eV_Å": 0}, "structure": {"origin_choice": 2, "cell": {"a": 8.174, "b": 27.846, "c": 8.147}, "sites": [["K", "8f", 0, 0.5165, 0.25], ["K", "8f", 0, 0.6435, 0.25], ["Sn", "4a", 0, 0.25, 0.25], ["Sn", "8f", 0, 0.1235, 0.25], ["Se", "16i", 0.1649, 0.1892, 0.0853], ["Se", "16i", 0.1831, 0.0763, 0.4335]], "relaxed_in": "r²SCAN+rVV10", "starting_structure": "a calculated one from the Materials Project"}, "ground_state": {"method": "r²SCAN+rVV10", "program": "dft", "energy_above_hull_meV_per_atom": 0, "magnetic_order": "none"}, "notes_on_the_results": {"notes": ["Without the coupling, the valence edge at the zone-boundary point k = (0, 1, 0) has three levels within 53 meV. With it, the second pair of levels there lies 30 meV lower than the first, and the third 145 meV lower. The closest fit to one threefold level has a split-off energy of 124 meV. That doesn't count as a value, since without the coupling another level lies only 56 meV beyond them, and may be among those pairs.", "Without the coupling, the conduction edge isn't a threefold level that lies clear of the other bands, so it gets no split-off energy."]}, "run_times": {"this_property": ["r²SCAN single point (30 atoms, 15 k-points): 26 s on 4 vCPUs (AMD EPYC).", "r²SCAN single point (30 atoms, 48 k-points): 19 s on 16 vCPUs (AMD EPYC).", "r²SCAN single point with band energies, 2 runs (30 atoms, 15 k-points): 18 s (bands at 10 k-points) and 39 s (bands at 52 k-points) on 16 vCPUs (AMD EPYC).", "r²SCAN+SOC single point with band energies (30 atoms, 15 k-points, with a search for the band edges over many further k-points): 51 s on 16 vCPUs (AMD EPYC).", "Together these used 36 vCPU-minutes."]}}